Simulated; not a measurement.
{"formula": "FeIr3", "space_group": "P6_3/mmc", "property": "altermagnetism and spin splitting", "method": {"name": "r²SCAN", "program": "dft", "known_error": "Its classing of a given order agreed with a second analysis for all 137 antiferromagnets in our tests, so it is as sure as the calculated order and structure."}, "notes": ["The values leave out spin–orbit coupling.", "The remaining notes are on the crystal's structure and ground state.", "r²SCAN puts the magnetic metals Cr, Fe and Co too low in energy beside many of their compounds, so one that has been made can seem unstable, most of all where that element is among its competing phases.", "r²SCAN can give a metal moments that are too large, or that the real one lacks, and can choose the wrong order."], "caution": "The crystal's structure or ground state is in some doubt; see the notes after the results.", "structure": {"cell": {"a": 5.411, "c": 4.34}, "sites": [["Fe", "2c", "1/3", "2/3", 0.25], ["Ir", "6h", 0.8309, 0.6618, 0.25]], "relaxed_in": "r²SCAN", "starting_structure": "a calculated one from the Materials Project"}, "values": {"is_altermagnet": false, "largest_spin_moment_within_a_sphere_μB": 3.17}, "ground_state": {"method": "r²SCAN", "program": "dft", "energy_above_hull_meV_per_atom": 40, "magnetic_order": "antiferromagnetic"}, "notes_on_the_results": {"notes": ["In the calculated order, spins are opposed in 1/3 of the Fe–Fe pairs at 3.80 Å and in none at 4.34 Å. The real crystal's pattern can be another.", "It isn't an altermagnet, since a translation takes one spin's atoms to the other's, which makes the two spins' bands the same at every k-point. None of the orders that were searched is one.", "The remaining notes are on the crystal's structure and ground state.", "Another structure of this formula, one from the Materials Project in space group I4/mmm, lies 25 meV per atom below the crystal.", "Another structure of this formula, one from the Materials Project in space group Pm-3m, lies 9 meV per atom below the crystal."]}}